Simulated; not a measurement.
{"formula": "Ti2MnPt", "space_group": "P4/mmm", "property": "optical response and colour of a metal", "method": {"name": "r²SCAN", "program": "dft", "known_error": "In our tests on 21 metals, its reflectance near 633 nm missed the measured one by 4 percentage points in the median, but by 19 to 28 in copper, TiN and AuAl₂, and in an earlier test by 38 in VN."}, "notes": ["The spectrum is that of independent particles, without local fields or spin–orbit coupling. The free electrons' damping isn't calculated, but taken as 0.1 eV. The transitions between bands are smeared by 0.1 eV, and their lifetimes, which would smooth peaks and dips, are left out.", "A reflectance is a flat surface's at normal incidence, and the colour is that of its mirror reflection in daylight. They and ε are means over polarisations. The film is free-standing and has that mean ε, and the sunlight is AM1.5G. The sphere is far smaller than the wavelength, and a value for a range is a mean over photon energy.", "The lowest plasmon is taken as the first energy at which ε₁ rises through zero with an ε₂ under 2, or under 5 if that zero is sharp. The strongest peak of energy loss can lie far higher. Over 8 eV ε₁ often grazes zero, so the plasmon can be many eV wide, and another zero could have counted. Its energy hasn't been tested against measurement."], "caution": "The crystal's structure or ground state is in some doubt; see the notes after the results.", "values": {"unscreened_plasma_energy_of_free_electrons_eV": 4.71, "least_unscreened_plasma_energy_over_polarisations_eV": 3.61, "polarisation_of_plasmon_and_onset": "across c", "lowest_plasmon_eV": 14.01, "interband_onset_eV": null, "reflectance_percent": {"450 nm": 57, "550 nm": 55, "633 nm": 54, "650 nm": 54}, "permittivity_at_633_nm": {"ε1": 11, "ε2": 27}, "interband_ε2": {"0.5 eV": 18, "0.75 eV": 15, "1 eV": 25, "1.25 eV": 27, "1.5 eV": 27, "2 eV": 27, "3 eV": 25, "5 eV": 11}, "colour_CIELAB": {"L*": 79, "a*": -1, "b*": -2, "C*": 2}, "sunlight_absorbed_by_an_opaque_piece_percent": 43, "daylight_through_a_10_nm_film_percent": 15, "width_of_hyperbolic_range_eV": 0.0, "absorption_of_a_small_sphere_in_water_um2_per_um3": {"400 to 700 nm": 8.8, "700 to 1350 nm": 4.0}, "mean_interband_ε2_from_800_to_2500_nm": 22}, "structure": {"cell": {"a": 3.076, "c": 6.031}, "sites": [["Ti", "2g", 0, 0, 0.232], ["Mn", "1c", 0.5, 0.5, 0], ["Pt", "1d", 0.5, 0.5, 0.5]], "relaxed_in": "r²SCAN", "starting_structure": "a calculated one from the Open Quantum Materials Database"}, "ground_state": {"method": "r²SCAN", "program": "dft", "energy_above_hull_meV_per_atom": 21, "magnetic_order": "none"}, "notes_on_the_results": {"notes": ["The free electrons' plasma energy is 4.71 eV (5.2 across c and 3.6 along c). The plasmon is given for light polarised across c, where the crystal conducts best. That polarisation's ε₁ first rises through zero at 0.87 eV, but with an ε₂ of 18 that is too damped to count as a plasmon. The lowest zero that is sharp, or has little loss, is the plasmon at 14.01 eV.", "Up to 8 eV, the mean ε₂ of the transitions between bands has a local peak of 30 at 2.4 eV. For light polarised across c, the ε₂ of the transitions between bands is already over 1 at 0.3 eV, the lowest energy that is looked at, so no onset is given. A clear window, in which it stays under 1 just above the plasmon, is looked for only where the plasmon lies under 5 eV.", "At 633 nm, depending on the polarisation, it reflects 53% across c and 56% along c, a contrast of 2 points by the unrounded values.", "The absorption of a small sphere of it in water has no strong, clear peak between 0.5 and 5 eV, but rises to 43 μm² per μm³ by 5 eV. The sphere's plasmon needs ε₁ near −3.5 and a small ε₂.", "From 0.59 eV to 0.86 eV, ε₁ is negative for one polarisation and positive for another, and that is the widest of several such stretches. But to count as hyperbolic it has to be larger in size than ε₂ in both, and no such range is 0.05 eV wide. Within that stretch it comes nearest at 0.78 eV, where ε is −12 + 17i across c and 18 + 26i along c.", "The remaining notes are on the crystal's structure and ground state.", "Learned potentials relaxed some other structures of this formula and put them higher, and DFT didn't calculate them, so one may still be lower."]}, "run_times": {"this_property": ["r²SCAN single point with independent-particle optics (4 atoms, 980 k-points, 39 empty bands, k·p interpolation between the k-points): 10 min on 4 vCPUs (AMD EPYC)."]}}